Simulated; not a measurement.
{"formula": "MnRe2O8", "space_group": "C2/m", "property": "relaxed structure and formation energy", "method": {"name": "r²SCAN+U+rVV10 (U = 1.7 eV on Mn)", "program": "our DFT code", "known_error": "On oxides and halides with a U in our tests, it missed measured formation enthalpies by 0.03 eV per atom and volumes by 2% on average. Its competing phases and elements may have used any of our builds. Put on one zero, their energies agreed within 0.13 meV per atom in nine of ten, but about one magnetic run in fifty ended in another state."}, "notes": ["A learned potential took the relaxation's first steps, and DFT finished it. No distortion of lower symmetry was looked for, except any that an order of spins or orbitals brings, so the crystal may be unstable against one.", "The values with spin–orbit coupling rest on a further run, with no atom moved and the spins started along c. All the others leave it out. In our tests on six compounds, our DFT code and VASP differed by 0.01 eV per atom on average in the coupling's effect on the formation energy.", "The hull is built from a list of measured and predicted phases of these elements, in the same method. Most of those were relaxed by a learned potential and then loosely by DFT, which in a few left the potential's cell as it was.", "The energies of the metals with a U, and of O₂, F₂ and Cl₂, each have a shift that is fitted to measured formation enthalpies.", "A label such as O1 counts that element's sites, in the structure's order.", "The formation energy is relative to Mn's fitted energy, hcp Re and O₂'s fitted energy.", "Its gap is called direct or indirect in the zone of the magnetic cell, which is twice as large as the crystal's primitive cell and folds its bands.", "In our tests on oxides, the gap in r²SCAN with a U missed measured ones by 0.5 eV on average, and was about as often too wide as too narrow.", "r²SCAN+U+rVV10 can choose the wrong magnetic order, or give one to a crystal that really has none."], "structure": {"cell": {"a": 9.954, "b": 5.946, "c": 5.4, "beta": 92.5}, "sites": [["Mn", "2a", 0, 0, 0], ["Re", "4i", 0.3304, 0, 0.3092], ["O", "4i", 0.1561, 0, 0.2853], ["O", "4i", 0.3743, 0, 0.6193], ["O", "8j", 0.1123, 0.2569, 0.8289]], "relaxed_in": "r²SCAN+U+rVV10 (U = 1.7 eV on Mn)", "before_relaxation": {"source": "a calculated one from the Materials Project", "space_group": "P-3", "cell": {"a": 5.943, "c": 6.774}, "sites": [["Mn", "1a", 0, 0, 0], ["Re", "2d", "1/3", "2/3", 0.2696], ["O", "2d", "1/3", "2/3", 0.5255], ["O", "6g", 0.1631, 0.3446, 0.183]]}}, "values": {"formation_energy_eV_per_atom": -1.887, "energy_above_hull_meV_per_atom": 0, "band_gap_eV": 2.77, "gap_is_direct": true, "least_direct_gap_eV": 2.77, "density_g_per_cm3": 5.78, "volume_Å3_per_atom": 14.51, "magnetic_order": "antiferromagnetic", "kind_of_order_is_decided_in_this_method": true, "net_moment_μB_per_formula_unit": 0.0, "formation_energy_with_spin_orbit_eV_per_atom": -1.874, "band_gap_with_spin_orbit_eV": 2.76, "dimensions_of_bonding": 2, "is_polar": false, "nearest_neighbours_Å": {"Re–O": 1.71, "Mn–O": 2.13}, "neighbours": {"Mn": "6 O (4 at 2.13 and 2 at 2.14 Å) [MnO₆ octahedron, angles 86 to 94°]", "Re": "4 O (1 at 1.71 and 3 at 1.73 Å) [ReO₄ tetrahedron, angles 107 to 113°]", "O1": "1 Re at 1.73 Å and 1 Mn at 2.14 Å (Re–O–Mn 138°)", "O2": "1 Re at 1.71 Å", "O3": "1 Re at 1.73 Å and 1 Mn at 2.13 Å (Re–O–Mn 167°)"}, "shortest_distances_of_other_pairs_Å": {"Mn–Re": 3.62, "Re–Re": 3.88}, "lowest_mixture_of_other_formulas": [{"formula": "ReO3", "space_group": "Im-3", "share_of_atoms": 0.727, "formation_energy_eV_per_atom": -1.816, "structure_is_from": "the Materials Project"}, {"formula": "MnO2", "space_group": "P4_2/mnm", "share_of_atoms": 0.273, "formation_energy_eV_per_atom": -1.849, "structure_is_from": "the Materials Project"}], "energy_above_that_mixture_meV_per_atom": -62}, "measured": ["Measured on Mn(ReO4)2 (phase not stated): density 5.12 g/cm³."], "notes_on_the_results": {"notes": ["The crystal's relaxation began in space group P-3 with 11 atoms in the primitive cell, and didn't keep that symmetry.", "Through its 6 O, Mn shares corners with 6 Re. Through its 4 O, Re shares corners with 3 Mn.", "The strongest bonds, judged by their lengths, form layers, and the shortest contact between those is O–O at 2.86 Å.", "An estimate puts this formula's other structure higher. It rests on a stored DFT result in our DFT code's r²SCAN+U+rVV10. The nearest is in space group P-3m1, and is estimated to lie about 5 meV per atom higher.", "The relaxed crystal is itself among the listed phases, one from our own calculations.", "Occupations of the d shells' natural orbitals, out of 1 for each spin, with U = 1.7 eV on Mn: Mn, majority 0.99 × 3, 0.97 × 2 and minority 0.08 × 2, 0.03 × 2, 0.02."]}, "run_times": {"relaxation_and_ground_state": ["Our DFT code, r²SCAN+U+rVV10 single point, 5 runs (spin-polarised): from 8 s (11 atoms, 4×4×4 k-mesh, light settings) to 16 s (11 atoms, 6×6×6 k-mesh, light settings) on 4 vCPUs (AMD EPYC), summing to 53 s.", "Our DFT code, r²SCAN+U+rVV10 single point, 11 runs (spin-polarised, light settings): from 6 s (11 atoms, 150 k-points) to 18 s (22 atoms, 72 k-points) on 16 vCPUs (AMD EPYC), summing to 1.8 min.", "Our DFT code, r²SCAN+U+rVV10 relaxation, 12 runs (spin-polarised): from 7 s (11 atoms, 4×4×4 k-mesh, 2 steps) to 33 s (22 atoms, 36 k-points, 12 steps) on 16 vCPUs (AMD EPYC), summing to 3.2 min.", "Our DFT code, r²SCAN+U+rVV10 single point with band energies, 3 runs (22 atoms, spin-polarised): from 9 s (24 k-points, bands at 8 k-points) to 34 s (192 k-points, bands at 83 k-points) on 16 vCPUs (AMD EPYC), summing to 69 s.", "Our DFT code, r²SCAN+U+rVV10+SOC single point with band energies (22 atoms, 24 k-points, bands at 8 k-points): 56 s on 16 vCPUs (AMD EPYC).", "Together these used 2.0 vCPU-hours."]}}